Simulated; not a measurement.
{"formula": "Cu2CdGeSeS3", "space_group": "Cm", "property": "point defect", "of": {"defect": "interstitial H"}, "method": {"name": "HSE06 supercell at one k-point, with the atoms held where r²SCAN left them after a search in PBEsol, and corrected for its size", "program": "VASP 6.6.1, with our DFT code for the band gap and the permittivities, and pydefect 0.10.1 for the correction", "known_error": "Hydrogen's levels were 0.09 eV from measured ones on average in eight semiconductors."}, "notes": ["Charges from +1 to −1 were calculated, in a supercell of 48 atoms whose images lie 10.3 Å apart. There, at one mean-value k-point, away from Γ, VASP relaxed 14 defect structures with PBEsol, and then, with r²SCAN, the best at each charge that the defect held. A relaxation stops, often at its first step in the second functional, once it is predicted to gain under 4 meV more in the first or 8 meV in the second, and that gain is counted. One that runs out of steps may have up to 50 meV left. The size correction (after Kumagai and Oba) uses a static permittivity of 11.4 to 11.7 by axis.", "Only its likeliest places were calculated, so a lower one may have been missed. Only the nearest neighbours are listed, so longer bonds may be left out.", "The remaining notes are on the crystal's structure and ground state.", "r²SCAN puts Cu's and Ag's filled d levels too high, so such a compound's gap is typically 0.6 to 1.1 eV too narrow, and can close."], "structure": {"cell": {"a": 7.872, "b": 7.862, "c": 6.581, "beta": 126.17}, "sites": [["Cu", "4b", 0, 0.2353, 0], ["Cd", "2a", 0.4909, 0, 0.4775], ["Ge", "2a", 0.9838, 0, 0.4829], ["Se", "2a", 0.3571, 0, 0.762], ["S", "2a", 0.8914, 0, 0.7488], ["S", "4b", 0.3561, 0.2743, 0.2184]], "relaxed_in": "r²SCAN", "starting_structure": "a calculated one from the Open Quantum Materials Database"}, "values": {"host_band_gap_eV": 1.41, "stable_charges": [1, -1], "transition_levels": [{"charges": "+1/-1", "above_valence_band_eV": 1.22, "below_conduction_band_eV": 0.19}]}, "ground_state": {"method": "r²SCAN", "program": "our DFT code", "energy_above_hull_meV_per_atom": 14, "magnetic_order": "none"}, "notes_on_the_results": {"notes": ["VASP then ran HSE06 on three of the defect's structures and on the perfect cell, with the atoms held. Those are the states that were stable in r²SCAN or might become so, and the hybrid hasn't tested any other charge. The valence-band top is the perfect cell's highest level, moved by r²SCAN's step from its k-point to the true top, and the gap of 1.4 eV is HSE06's by our DFT code.", "As the Fermi level rises through the gap, the defect's charge goes from +1 to −1. (+1/−1) lies 1.22 eV above the valence-band top and 0.19 eV below the conduction-band bottom. It takes more than one electron at once (negative U), and there the charge 0 lies 0.17 eV higher by a hydrogen-like estimate.", "Counting from the valence-band top, the study from r²SCAN's energies, in the same gap, has (+1/−1) at 1.15 eV.", "At a charge of +1, it has 1 S at 1.39 Å. At a charge of −1, it has 1 Ge at 1.59 Å."]}, "run_times": {"this_property": ["Our DFT code, r²SCAN single point (8 atoms, 60 k-points): 10 s on 4 vCPUs (Intel Xeon 6975P-C).", "Our DFT code, HSE06 single point with band energies (8 atoms, 100 k-points, bands at 2 k-points): 41 s on 16 vCPUs (AMD EPYC).", "Our DFT code, r²SCAN single point with band energies (8 atoms, 128 k-points, bands at 4 k-points): 9 s on 4 vCPUs (AMD EPYC).", "Our DFT code, r²SCAN DFPT Γ-point phonons, permittivity and Born charges with their ground state (8 atoms, 245 k-points, further k-points of its own for the field's response): 5.5 min on 4 vCPUs (AMD EPYC 9R45).", "pydefect, finite-size charge corrections, 20 runs: 2 to 3 s each on 4 vCPUs (AMD EPYC), summing to 46 s.", "Its runs, timed or not, include those on the perfect crystal, and the semilocal search for the defect's structures."]}}